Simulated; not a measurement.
{"formula": "Mg2Ni3P", "space_group": "R-3m", "property": "surface energy and work function", "of": {"face": "(0 1 -1 2)", "termination": "half a plane of NiP, with Mg at 0.84 Å beneath it as cut"}, "method": {"name": "r²SCAN on a slab", "program": "dft", "known_error": "In our r²SCAN tests, work functions were 0.2 eV too low on average and up to 0.7 (37 faces of 16 crystals), and five elements' mean surface energies within 21% of measurement; compounds' are untested."}, "notes": ["The slab has no spin, so any moment that Ni would take up at the face is left out.", "The surface stress is rough: in our test on one face of a metal, it went from 0.8 to 1.9 N/m with the mesh and the thickness.", "The cut leaves half of one plane on each side, and a face that ends in a whole plane can have very different values.", "The cut breaks 31.0 Mg–Ni (2.65 to 2.81 Å), 13.3 Mg–P (2.88 Å), 8.9 Mg–Mg (2.71 to 2.98 Å), 8.9 Ni–Ni (2.47 Å) and 8.9 Ni–P (2.29 Å) bonds per nm², for the two new faces together.", "The slab is bare and stoichiometric. A learned potential (PET-OMat) chose its cut and starting positions, from which r²SCAN relaxed it. A reconstruction may have been missed, and no other thickness was tried."], "structure": {"cell": {"a": 4.93, "c": 10.776}, "sites": [["Mg", "6c", 0, 0, 0.3742], ["Ni", "9d", 0.5, 0, 0.5], ["P", "3a", 0, 0, 0]], "relaxed_in": "r²SCAN", "starting_structure": "a calculated one from the Materials Project", "slab": {"atoms": 60, "thickness_A": 16.7, "surface_cell": {"a": 4.58, "b": 9.86, "gamma": 90.0}}}, "values": {"surface_energy_J_per_m2": 1.49, "work_function_eV": 3.92, "tensile_surface_stress_averaged_over_directions_N_per_m": 1.5, "outer_atoms_move_out_from_slab_middle_A": {"Ni": -0.1, "P": -0.17}}, "ground_state": {"method": "r²SCAN", "program": "dft", "energy_above_hull_meV_per_atom": 0, "magnetic_order": "none"}, "notes_on_the_results": {"notes": ["Another cut of this face gives 1.5 J/m², as the mean of its two sides."]}, "run_times": {"this_property": ["The learned potential PET-OMat, first guess at the structure, which DFT may not use (6 atoms): 13 s on 4 vCPUs (AMD EPYC).", "The learned potential PET-OMat, screening and relaxations of candidate slabs, 3 runs (at most 112 atoms): from 33 s (1 face) to 2.2 min (12 faces) on 16 vCPUs (Intel Xeon), summing to 3.4 min.", "r²SCAN relaxation in a fixed cell, 6 runs (cell with vacuum): from 19 s (24 atoms, 64 k-points, 5 steps) to 2.6 min (48 atoms, 40 k-points, 5 steps) on 16 vCPUs (AMD EPYC), summing to 7.7 min.", "r²SCAN single point, 9 runs: from 25 s (24 atoms, 121 k-points, cell with vacuum) to 2.9 min (60 atoms, 72 k-points, cell with vacuum) on 16 vCPUs (AMD EPYC), summing to 12 min.", "r²SCAN single point, 3 runs (6 atoms): from 42 s (2,299 k-points) to 95 s (2,640 k-points) on 4 vCPUs (AMD EPYC), summing to 3.2 min.", "Together these used 6.4 vCPU-hours.", "These runs were for 6 cuts of its faces together."]}}